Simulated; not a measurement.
{"formula": "BaCaF", "space_group": "P4/nmm", "property": "plasma frequency and Fermi velocity", "method": {"name": "r²SCAN+rVV10", "program": "The DFT code and BoltzTraP2 26.3.1", "known_error": "In our tests on 28 metals, its plasma frequencies missed the measured ones by 13% in the median and were mostly too high, most of all in the magnets Fe and FeSn, at 1.7 and 2.6 times the measured."}, "notes": ["BoltzTraP2 interpolated the bands from 900 irreducible k-points. The sums over the Fermi surface are at 300 K, without spin–orbit coupling. The plasma frequency is Drude's, unscreened. All electrons are taken to have one mean free path λ, which isn't calculated. Correlations that make electrons heavier are left out.", "These are the figures of the magnetic order that is given, and can change much with that order.", "The remaining notes are on the crystal's structure and ground state.", "Without a U, r²SCAN+rVV10 can turn an insulating oxide or halide with moments into a metal.", "r²SCAN+rVV10 can give a metal moments that are too large, or that the real one lacks, and can choose the wrong order."], "caution": "Some of these results are doubtful; see the notes after them.", "values": {"plasma_frequency_eV": 1.19, "rms_fermi_velocity_1e5_m_per_s": 2.61, "resistivity_times_mean_free_path_1e-16_ohm_m2": 96.3, "lowest_plasma_frequency_eV": 0.04, "highest_plasma_frequency_eV": 1.46, "resistivity_times_mean_free_path_along_best_axis_1e-16_ohm_m2": 64.2, "resistivity_times_mean_free_path_along_worst_axis_1e-16_ohm_m2": null}, "structure": {"origin_choice": 2, "cell": {"a": 3.943, "c": 13.251}, "sites": [["Ba", "2c", 0.25, 0.25, 0.3574], ["Ca", "2c", 0.25, 0.25, 0.9049], ["F", "2a", 0.75, 0.25, 0]], "relaxed_in": "r²SCAN+rVV10", "starting_structure": "a calculated one from the Alexandria database"}, "ground_state": {"method": "r²SCAN+rVV10", "program": "dft", "energy_above_hull_meV_per_atom": 55, "magnetic_order": "antiferromagnetic"}, "notes_on_the_results": {"notes": ["The plasma frequency is 1.46 eV in the ab plane and 0.04 along c, with a root mean square of 1.19. On their own k-mesh, these sums have 0.27 states per eV and atom at the Fermi level.", "The resistivity times λ is 64.2 × 10⁻¹⁶ Ω m² in the ab plane and 37000 along c, with a harmonic mean of 96.3. A product of over 999 isn't given as a value, since it is only rough, and the k-mesh's noise can make it far too low.", "A plasma frequency under 0.2 eV may be mostly the k-mesh's noise.", "In this method it has few carriers, whose number rests on a slight overlap of the bands, so these figures are only rough."]}, "run_times": {"this_property": ["r²SCAN+rVV10 single point with band energies, 9 runs (12 atoms, 242 k-points, spin-polarised): from 24 s (bands at 36 k-points) to 92 s (bands at 900 k-points) on 16 vCPUs (AMD EPYC), summing to 8.2 min.", "BoltzTraP2, band interpolation and Boltzmann transport, 5 runs (12 atoms, 12 bands): from 3 s (36 irreducible k-points) to 9 s (900 irreducible k-points) on 4 vCPUs (AMD EPYC), summing to 21 s.", "Together these used 2.2 vCPU-hours."]}}